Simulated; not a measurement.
{"formula": "V2IrB2", "space_group": "Pnnm", "property": "dilute substitutional solute", "of": {"solute": "Co"}, "method": {"name": "r²SCAN supercell, relaxed in a fixed cell and corrected for its strain", "program": "dft", "known_error": "In pure non-magnetic metals, plain r²SCAN missed 22 measured heats of solution by 0.13 eV on average and up to 0.5, 32 changes of volume by 0.6 Å³ and up to 3.8, with transition metals' the worst, and 18 bindings with a vacancy by 0.07 eV and up to 0.2, and all three heats at saturation were 0.3 to 0.7 eV too high; no compound was checked."}, "notes": ["One atom of Co took the place of one of Ir or V or B in a supercell of 80 atoms that repeats every 9.4 Å, and the atoms were relaxed in the fixed cell. Each of five unlike sites was calculated.", "An element's sites are numbered in the order in which the structure lists them.", "The values leave out spin–orbit coupling."], "caution": "Some of these results are doubtful; see the notes after them.", "structure": {"cell": {"a": 7.134, "b": 9.226, "c": 3.074}, "sites": [["V", "4g", 0.0737, 0.1397, 0], ["V", "4g", 0.3153, 0.8677, 0], ["Ir", "4g", 0.1274, 0.6043, 0], ["B", "4g", 0.3755, 0.2678, 0], ["B", "4g", 0.3854, 0.4604, 0]], "relaxed_in": "r²SCAN", "starting_structure": "a calculated one from the Materials Project"}, "values": {"replaces": "Ir", "heat_of_solution_from_its_element_eV": 0.08, "chemical_potential_of_the_replaced_atom_for_that_heat_from_its_element_eV": -0.35, "heat_of_solution_at_saturation_eV": 0.08, "change_of_volume_Å3_per_solute_atom": -3.7, "solute_moment_μB": 1.5}, "ground_state": {"method": "r²SCAN", "program": "dft", "energy_above_hull_meV_per_atom": 50, "magnetic_order": "none"}, "notes_on_the_results": {"notes": ["Its heat of solution on Ir is 0.08 eV, counted from ferromagnetic fcc Co (space group Fm-3m, lower in r²SCAN than its usual form). By these energies the host lies above a mixture of other phases, and so can't grow in equilibrium. The conditions that those would set stand in for its growth, with a chemical potential, counted from the element at 0 K, of −0.35 eV for Ir. The heat would be 0.45 eV on V2, 0.64 eV on V1, 1.57 eV on B1 and 1.69 eV on B2. None of the compounds of Co that were calculated would form first in that growth, so the heat at saturation is the same. The higher the heat at saturation, the less dissolves. The host lies 50 meV per atom above its competing phases of other formulas, and is taken as level with them for the chemical potentials, which is a convention: setting them by the host and some of those phases could move a heat by many times that much. r²SCAN puts the magnetic metal Co too low in energy beside many of its compounds, so a heat that is counted from it may be some tenths of an eV too high, above all where the solute loses its moment.", "With the Co on Ir, relaxing moves the nearest atoms: 3 B by 0.03 Å inwards on average. The Co stays on the site, and as nearest neighbours has 3 B at 2.13 to 2.22 Å. By the cell's stress and the host's bulk modulus, each atom of Co would shrink the crystal by 3.7 Å³, or 37% of a mean atom's volume. For the fixed cell's strain, 0.01 eV has been taken off its energy there. The solute is set against the supercell relaxed without it, which lies 0.06 eV under the undistorted crystal. The Co has a moment of 1.47 μB. A real solute's may fluctuate or be screened, which this calculation can't show, and its size and heat depend on it. The cell has a net moment of 1.91 μB, along the solute's.", "On V2 the Co would change the volume by −1.4 Å³, has a moment of 1.16 μB, and has 5 B at 2.08 to 2.86 Å, 3 V at 2.62 to 2.78 Å and 5 Ir at 2.67 to 2.78 Å. On V1 it would change the volume by −1.3 Å³, has a moment of 1.10 μB, and has 7 B at 2.12 to 2.81 Å, 2 V at 2.62 to 2.65 Å and 3 Ir at 2.71 to 2.75 Å. On B1 it would change the volume by +6.6 Å³, has next to no moment, and has 1 B at 1.92 Å. On B2 it would change the volume by +6.8 Å³, has next to no moment, and has 2 B at 1.98 Å and 6 V at 2.27 to 2.36 Å.", "No site between the atoms was calculated. Each cell was relaxed again after the Co had been pushed 0.3 Å off its place, so that no symmetry could hold it. That lowered the cell's energy by 0.04 eV for the lone Co on Ir, and the results above are for that form. A lower form may still have been missed. Zero-point motion and the entropy of vibrations are left out."]}, "run_times": {"this_property": ["Choice of a supercell: 3 s on 16 vCPUs (AMD EPYC).", "r²SCAN single point, 24 runs: from 18 s (20 atoms, 768 k-points) to 14 min (80 atoms, 192 k-points, spin-polarised) on 16 vCPUs (Intel Xeon), summing to 2.1 h.", "r²SCAN relaxation in a fixed cell, 26 runs (80 atoms, 3×3×3 k-mesh): from 63 s (5 steps) to 7.7 min (spin-polarised, 8 steps) on 16 vCPUs, summing to 98 min.", "Together these used 60 vCPU-hours.", "Its runs, timed or not, include those on the perfect crystal, but not any shared ones behind its elements' energies and its competing phases."]}}